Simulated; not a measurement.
{"formula": "Y3Mg3Pt2Ga", "space_group": "P-62m", "property": "plasma frequency and Fermi velocity", "method": {"name": "r²SCAN", "program": "The DFT code and BoltzTraP2 26.3.1", "known_error": "In our tests on 28 metals, its plasma frequencies missed the measured ones by 13% in the median and were mostly too high, most of all in the magnets Fe and FeSn, at 1.7 and 2.6 times the measured."}, "notes": ["BoltzTraP2 interpolated the bands from 252 irreducible k-points. The sums over the Fermi surface are at 300 K, without spin–orbit coupling. The plasma frequency is Drude's, unscreened. All electrons are taken to have one mean free path λ, which isn't calculated. Correlations that make electrons heavier are left out."], "values": {"plasma_frequency_eV": 3.79, "rms_fermi_velocity_1e5_m_per_s": 4.12, "resistivity_times_mean_free_path_1e-16_ohm_m2": 15.6, "lowest_plasma_frequency_eV": 2.5, "highest_plasma_frequency_eV": 5.52, "resistivity_times_mean_free_path_along_best_axis_1e-16_ohm_m2": 7.69, "resistivity_times_mean_free_path_along_worst_axis_1e-16_ohm_m2": 32.1}, "structure": {"cell": {"a": 7.397, "c": 4.107}, "sites": [["Y", "3f", 0.4177, 0, 0], ["Mg", "3g", 0.7517, 0, 0.5], ["Pt", "2d", "1/3", "2/3", 0.5], ["Ga", "1a", 0, 0, 0]], "relaxed_in": "r²SCAN", "starting_structure": "a calculated one from the Open Quantum Materials Database"}, "ground_state": {"method": "r²SCAN", "program": "dft", "energy_above_hull_meV_per_atom": 58, "magnetic_order": "none"}, "notes_on_the_results": {"notes": ["The plasma frequency is 2.50 eV in the ab plane and 5.52 along c, with a root mean square of 3.79. On their own k-mesh, these sums have 0.70 states per eV and atom at the Fermi level.", "The resistivity times λ is 32.1 × 10⁻¹⁶ Ω m² in the ab plane and 7.69 along c, with a harmonic mean of 15.6."]}, "run_times": {"this_property": ["r²SCAN single point with band energies, 2 runs (9 atoms, 270 k-points): 22 s (bands at 48 k-points) and 22 s (bands at 108 k-points) on 4 vCPUs (AMD EPYC).", "r²SCAN single point with band energies, 3 runs (9 atoms, 270 k-points): from 12 s (bands at 252 k-points) to 19 s (bands at 320 k-points) on 16 vCPUs (AMD EPYC), summing to 49 s.", "BoltzTraP2, band interpolation and Boltzmann transport, 3 runs (9 atoms, 6 bands): from 4 s (48 irreducible k-points) to 6 s (252 irreducible k-points) on 4 vCPUs (AMD EPYC), summing to 14 s.", "Together these used 17 vCPU-minutes."]}}